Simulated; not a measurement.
{"formula": "NiRhPtSn", "space_group": "F-43m", "property": "magnetic ordering temperature, exchange couplings and magnons", "method": {"name": "r²SCAN linear response, with a classical Monte Carlo", "program": "The DFT code and UppASD 6.0.2"}, "notes": ["The spins are turned slightly, with all the electrons free to relax, and the energy is mapped on E = −Σ J e·e over pairs of unit vectors, so a positive J favours parallel spins.", "The response is on a k-mesh of 1,331 points, with 52 empty bands and a smearing of 0.1 eV.", "The model leaves out anisotropy, which can hold a collinear order against a small gain.", "The Curie–Weiss temperature is much rougher than an ordering temperature, and can have the wrong sign where couplings compete.", "A coupling's neighbours are the number of such pairs that an atom of its first site has, on average.", "The values leave out spin–orbit coupling.", "The remaining notes are on the crystal's structure and ground state.", "r²SCAN can give a metal moments that are too large, or that the real one lacks, and can choose the wrong order."], "caution": "Some of these results are doubtful; see the notes after them.", "structure": {"cell": {"a": 6.198}, "sites": [["Ni", "4a", 0, 0, 0], ["Rh", "4c", 0.25, 0.25, 0.25], ["Pt", "4d", 0.75, 0.75, 0.75], ["Sn", "4b", 0.5, 0.5, 0.5]], "relaxed_in": "r²SCAN", "starting_structure": "a calculated one from the Alexandria database"}, "values": {"curie_temperature_K": null, "mean_field_temperature_K": null, "curie_weiss_temperature_K": 33, "model_keeps_the_order": false, "magnon_bandwidth_meV": null, "mean_spins_with_what_they_induce_μB": {"Ni": 0.34}, "chief_couplings": [{"pair": "Ni–Ni", "distance_Å": 4.38, "neighbours": 12, "J_meV": 1.26}, {"pair": "Ni–Ni", "distance_Å": 6.2, "neighbours": 6, "J_meV": -0.63}, {"pair": "Ni–Ni", "distance_Å": 8.77, "neighbours": 12, "J_meV": -0.16}, {"pair": "Ni–Ni", "distance_Å": 9.8, "neighbours": 24, "J_meV": 0.11}, {"pair": "Ni–Ni", "distance_Å": 10.74, "neighbours": 8, "J_meV": -0.26}, {"pair": "Ni–Ni", "distance_Å": 11.6, "neighbours": 48, "J_meV": -0.16}, {"pair": "Ni–Ni", "distance_Å": 13.15, "neighbours": 12, "J_meV": 0.15}, {"pair": "Ni–Ni", "distance_Å": 13.15, "neighbours": 24, "J_meV": 0.03}]}, "ground_state": {"method": "r²SCAN", "program": "dft", "energy_above_hull_meV_per_atom": 87, "magnetic_order": "ferromagnetic", "kind_of_order_is_decided_in_this_method": false}, "notes_on_the_results": {"notes": ["In this calculation it is a metal. The moment on Rh (0.13 μB) counts as induced, and not as a spin.", "All of one atom's couplings add up to: Ni +8.54 meV. The model fades them out between 7 and 14 Å, and each sum is of the faded ones, though the chief couplings are given whole.", "Cooled in UppASD, the model ends in a spiral with a period of about 22 Å, 0.58 meV per spin below this order. That gain is 12.0% of the cooled state's energy. In that state the Ni–Ni pairs at 4.38 Å that are parallel in this order have a mean cosine of +0.75, and the Ni–Ni pairs at 11.60 Å that are parallel in this order have a mean cosine of −0.17.", "In a classical Monte Carlo (UppASD) the cooled state orders at 19 K, against 37 K in mean field. Since that state isn't the collinear order that was calculated, neither of its temperatures is given as a value. Couplings from small turns may not hold so far from the calculated order, so they suggest only that turning some spins would lower it. Moments this small change their size as they turn, which the model leaves out, so the temperatures may be wrong by a factor of two or more.", "The remaining notes are on the crystal's structure and ground state.", "The magnetic order is undecided, since the lowest states are too close to rank with confidence."]}, "run_times": {"this_property": ["r²SCAN single point (4 atoms, 6×6×6 k-mesh, spin-polarised, light settings): 5 s on 4 vCPUs (AMD EPYC).", "r²SCAN single point with exchange couplings (4 atoms, 11×11×11 k-mesh, spin-polarised): 3.3 min on 4 vCPUs (AMD EPYC).", "UppASD, classical Heisenberg Monte Carlo temperature scan with the model's ground state (1 spin and 100 couplings per cell, supercells of some thousands of spins): 31 s on 16 vCPUs (Intel Xeon).", "Together these used 22 vCPU-minutes."]}}